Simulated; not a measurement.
{"material": "amorphous SiO₂/largely crystalline HfO₂ with an oxide layer of 75% Mg and 25% V", "family": "dipole layers between amorphous silica and largely crystalline hafnia", "design": {"dopant": "V", "codopant": "Mg", "share": 75}, "added_cations_1e14_per_cm2": {"Mg": 5.44, "V": 1.81}, "method": "Learned potentials made this structure. NEP89 quenched the two films, and PET-MAD relaxed them, and then, with every mass set to 25 u, melted the middle of the stack at 5000 K, held it at 3200 K for 4.5 ps, cooled it to 1400 K in 9 ps and then to 100 K, and relaxed it. r²SCAN at 500 eV (PAW, Γ point, dipole correction) then relaxed it for up to 12 steps, towards 0.12 eV/Å. Atoms tagged 0 stayed where the potentials put them, and those tagged 2 moved as one body. The undoped stacks' and crystalline oxides' values were calculated beforehand in the DFT code, with the same PAW files. A threshold shift is the vacuum step of a blank, which is the same stack with a layer of HfO₂, less this stack's.", "check_against_measurements": "This method missed its check: for six elements, differences between mean shifts were 0.32 V off, where 0.25 was allowed and predicting no change gives 0.44. That supports a large change's direction, and not its size. The other quantities are unchecked. No measured shift was compared for V.", "limits": "There is no silicon channel, gate metal or fixed charge, and the layer was put at the interface by hand. The potentials have no explicit long-range electrostatics. PET-MAD's energies favour large dipoles more than r²SCAN's do, so it probably exaggerates differences between layers. The slab's free faces can set its gap. The melt's height is fixed by an assumed volume for each oxide, which the added thickness mostly repeats.", "note": "This is one small glass. Its step scatters from glass to glass by 0.6 to 1.2 V, depending on the layer, so only the mean of many is a prediction. A state's shares are as the DFT code divides it among the atoms, and another division would give other shares.", "zero_of_the_shifts": "The blank only adds HfO₂ to HfO₂, which should shift nothing, yet its vacuum step lies 0.26 ± 0.05 V from that of the stack with no layer, for an unknown cause. So the zero of these shifts is unsure by about that much, and those from the blank were mostly more negative than the measured ones.", "threshold_shift_of_all_cells_V": {"mean": -0.298, "standard_error": 0.081, "cells": 127, "mean_from_the_stack_with_no_layer": -0.029}, "r2SCAN": {"vacuum_step_hafnia_less_silica_eV": -1.073, "slab_gap_eV": 3.35, "highest_filled_state_shares": {"O": 0.94, "Si": 0.01, "Hf": 0.04, "Mg": 0.01, "V": 0.0}, "lowest_empty_state_shares": {"O": 0.28, "Si": 0.0, "Hf": 0.05, "Mg": 0.01, "V": 0.66}, "threshold_shift_V": -0.222, "largest_force_left_eV_per_angstrom": 0.09, "dopants": {"Mg": {"effective_coordination_number": 4.1, "oxygen_bond_angstrom": 2.016, "share_of_its_oxygens_on_Si": 0.45, "share_of_its_oxygens_on_Hf": 0.55}, "V": {"effective_coordination_number": 3.38, "oxygen_bond_angstrom": 1.698, "share_of_its_oxygens_on_Si": 0.0, "share_of_its_oxygens_on_Hf": 0.57}}, "Si_O_Si_bridges": 41, "oxygens_on_one_Si": 14, "O_O_bonds": 0}, "structure_from_the_learned_potentials": {"cell_angstrom": [10.5, 10.5, 28.0], "elements": "O O Si O O O O Si O O O Si O O O Si O Si Si O O O O O O O Si O Si Si O O O Si O O Si O Si O Si O O O O Si O O Si O Si O O O O Si O O Si O O Si Si O O Si Si O Si Si O O O O Hf O O O O O O O O O Hf Hf O Hf Hf O O Hf O Hf O O O Hf O Hf Hf O O O O O O Hf Hf O O O Hf Hf O O Hf O Hf O O Hf O O O Hf O O O O Hf Hf O Hf O O O Hf O O O O Hf Hf O Mg Mg O O O Mg O O Mg O O V O V Mg O O Mg", "tags": "1000100110000110010010110010011010101111100110011111001110000100111100112212111222122212111221121121212122212211121212112222122111122211211121211111111111111111111", "positions_angstrom": [[6.438, 8.92, 9.675], [10.329, 9.98, 5.238], [3.38, 1.358, 5.941], [6.757, 5.049, 8.134], [0.426, 9.448, 9.989], [6.169, 8.656, 5.437], [4.841, 9.188, 7.62], [4.69, 9.863, 11.967], [5.08, 5.836, 12.564], [3.032, 5.545, 5.012], [8.821, 7.913, 5.314], [7.364, 7.682, 5.981], [7.902, 3.769, 6.166], [8.147, 7.053, 9.998], [3.345, 2.006, 10.164], [0.332, 0.782, 6.056], [10.494, 8.426, 7.346], [4.305, 2.048, 8.874], [10.331, 9.633, 8.435], [9.469, 2.91, 8.162], [9.051, 4.579, 10.13], [4.723, 3.605, 8.762], [4.668, 6.17, 9.559], [5.463, 0.896, 9.056], [10.488, 4.592, 6.457], [1.016, 7.548, 5.047], [10.15, 3.712, 9.388], [3.54, 8.05, 5.675], [9.413, 3.357, 6.601], [7.676, 10.144, 12.847], [0.679, 0.712, 11.91], [0.295, 0.471, 7.659], [0.347, 2.626, 10.301], [10.304, 8.426, 5.716], [6.254, 10.321, 12.028], [1.853, 0.997, 5.62], [10.488, 9.786, 11.585], [7.823, 1.058, 13.681], [3.533, 2.16, 11.756], [6.904, 3.838, 13.295], [0.636, 2.306, 11.835], [9.912, 2.078, 5.734], [6.963, 6.157, 5.677], [6.543, 4.756, 10.697], [0.835, 4.718, 8.925], [3.625, 4.202, 5.779], [1.872, 6.428, 7.178], [4.435, 8.448, 12.666], [7.784, 8.324, 9.054], [4.207, 9.481, 10.378], [5.564, 4.927, 9.232], [0.506, 8.909, 12.846], [3.558, 1.579, 7.548], [3.666, 2.724, 5.089], [4.801, 3.132, 12.154], [5.204, 9.778, 9.096], [3.847, 0.697, 12.359], [4.324, 0.111, 5.474], [2.386, 6.914, 5.694], [5.187, 4.408, 6.146], [7.48, 7.823, 7.58], [10.143, 7.325, 16.69], [4.714, 9.126, 6.018], [2.556, 3.998, 7.002], [8.851, 9.93, 11.726], [8.158, 5.678, 10.857], [5.837, 4.46, 12.298], [10.172, 2.997, 12.876], [6.7, 4.818, 6.523], [1.29, 4.928, 7.414], [8.384, 5.829, 12.38], [8.755, 9.591, 8.836], [6.334, 5.751, 22.923], [1.084, 8.505, 21.163], [2.695, 3.285, 17.335], [1.075, 5.777, 20.971], [9.583, 8.461, 15.606], [1.396, 4.927, 17.364], [7.911, 4.698, 17.338], [4.588, 8.507, 21.151], [4.586, 0.532, 20.966], [6.334, 0.501, 22.919], [7.731, 10.31, 16.798], [2.831, 5.752, 22.917], [9.836, 9.625, 21.46], [8.082, 1.788, 22.556], [2.867, 4.521, 19.365], [8.082, 7.037, 22.553], [1.172, 0.592, 18.659], [2.761, 9.76, 19.329], [6.067, 1.683, 18.579], [4.584, 1.79, 22.55], [4.582, 3.256, 21.16], [4.548, 0.309, 18.856], [6.363, 4.503, 19.354], [9.833, 8.19, 22.988], [6.13, 6.99, 18.72], [7.926, 0.476, 18.758], [6.331, 8.192, 22.975], [4.612, 5.748, 18.837], [4.583, 7.042, 22.544], [0.354, 7.554, 18.188], [6.331, 2.942, 22.984], [3.084, 1.717, 18.621], [1.079, 3.253, 21.16], [9.831, 5.748, 22.923], [8.089, 8.502, 21.163], [8.505, 1.397, 15.609], [9.829, 4.372, 21.453], [9.83, 2.94, 22.98], [9.858, 4.917, 19.184], [9.431, 3.216, 15.391], [7.836, 6.048, 18.824], [2.83, 4.373, 21.453], [9.797, 10.319, 19.22], [2.837, 8.192, 22.974], [0.751, 9.386, 14.81], [9.837, 0.5, 22.932], [9.905, 3.974, 17.252], [5.862, 7.489, 15.6], [2.831, 2.941, 22.98], [2.836, 9.624, 21.449], [8.089, 0.526, 20.975], [4.585, 5.777, 20.967], [0.66, 5.502, 13.802], [1.082, 1.788, 22.552], [2.838, 0.5, 22.917], [0.762, 2.437, 17.79], [4.234, 9.837, 17.065], [6.347, 9.802, 19.352], [6.456, 3.298, 17.489], [6.334, 4.373, 21.454], [8.08, 3.249, 21.16], [1.08, 7.039, 22.552], [8.527, 2.173, 17.71], [2.721, 9.882, 14.678], [8.081, 5.776, 20.971], [1.349, 6.038, 18.973], [4.613, 4.258, 17.345], [6.708, 2.457, 15.728], [1.079, 0.53, 20.971], [3.086, 7.005, 18.49], [6.34, 9.625, 21.449], [7.453, 8.468, 15.877], [1.273, 7.545, 15.91], [2.443, 8.555, 17.483], [0.644, 2.51, 14.554], [1.282, 10.078, 17.016], [10.024, 5.77, 16.133], [10.347, 0.695, 14.944], [8.962, 4.404, 13.599], [2.154, 2.737, 12.352], [7.613, 8.996, 13.951], [4.688, 7.066, 14.153], [3.074, 6.106, 14.764], [1.844, 3.742, 15.415], [3.903, 0.247, 15.57], [8.493, 7.372, 17.4], [1.534, 5.593, 15.16], [6.124, 2.086, 13.891], [3.456, 1.834, 15.982], [5.263, 0.384, 14.639], [4.574, 7.181, 11.163]]}, "structure_after_r2SCAN": {"cell_angstrom": [10.5, 10.5, 28.0], "elements": "O O Si O O O O Si O O O Si O O O Si O Si Si O O O O O O O Si O Si Si O O O Si O O Si O Si O Si O O O O Si O O Si O Si O O O O Si O O Si O O Si Si O O Si Si O Si Si O O O O Hf O O O O O O O O O Hf Hf O Hf Hf O O Hf O Hf O O O Hf O Hf Hf O O O O O O Hf Hf O O O Hf Hf O O Hf O Hf O O Hf O O O Hf O O O O Hf Hf O Hf O O O Hf O O O O Hf Hf O Mg Mg O O O Mg O O Mg O O V O V Mg O O Mg", "tags": "1000100110000110010010110010011010101111100110011111001110000100111100112212111222122212111221121121212122212211121212112222122111122211211121211111111111111111111", "positions_angstrom": [[6.436, 8.943, 9.658], [10.329, 9.98, 5.238], [3.38, 1.358, 5.941], [6.757, 5.049, 8.134], [0.406, 9.418, 9.978], [6.169, 8.656, 5.437], [4.841, 9.188, 7.62], [4.563, 9.809, 11.896], [4.928, 5.765, 12.479], [3.032, 5.545, 5.012], [8.821, 7.913, 5.314], [7.364, 7.682, 5.981], [7.902, 3.769, 6.166], [8.14, 7.056, 9.98], [3.274, 2.01, 10.109], [0.332, 0.782, 6.056], [10.494, 8.426, 7.346], [4.294, 2.051, 8.872], [10.331, 9.633, 8.435], [9.469, 2.91, 8.162], [9.022, 4.584, 10.139], [4.723, 3.605, 8.762], [4.631, 6.177, 9.48], [5.446, 0.902, 9.08], [10.488, 4.592, 6.457], [1.016, 7.548, 5.047], [10.127, 3.724, 9.392], [3.54, 8.05, 5.675], [9.413, 3.357, 6.601], [7.543, 10.091, 12.734], [0.583, 0.679, 11.898], [0.295, 0.471, 7.659], [0.322, 2.615, 10.275], [10.304, 8.426, 5.716], [6.119, 10.279, 11.929], [1.853, 0.997, 5.62], [10.393, 9.757, 11.548], [7.664, 1.005, 13.559], [3.448, 2.126, 11.7], [6.827, 3.81, 13.236], [0.565, 2.275, 11.808], [9.912, 2.078, 5.734], [6.963, 6.157, 5.677], [6.495, 4.761, 10.67], [0.815, 4.729, 8.922], [3.625, 4.202, 5.779], [1.872, 6.428, 7.178], [4.272, 8.393, 12.581], [7.778, 8.34, 9.049], [4.131, 9.441, 10.296], [5.547, 4.937, 9.208], [0.376, 8.831, 12.776], [3.558, 1.579, 7.548], [3.666, 2.724, 5.089], [4.749, 3.062, 12.097], [5.193, 9.781, 9.089], [3.721, 0.647, 12.28], [4.324, 0.111, 5.474], [2.386, 6.914, 5.694], [5.187, 4.408, 6.146], [7.48, 7.823, 7.58], [9.906, 7.2, 16.546], [4.714, 9.126, 6.018], [2.556, 3.998, 7.002], [8.75, 9.9, 11.642], [8.11, 5.686, 10.848], [5.76, 4.427, 12.247], [10.075, 2.958, 12.823], [6.7, 4.818, 6.523], [1.29, 4.928, 7.414], [8.295, 5.84, 12.374], [8.748, 9.605, 8.806], [6.08, 5.656, 22.775], [0.83, 8.41, 21.015], [2.465, 3.182, 17.22], [0.822, 5.682, 20.823], [9.372, 8.337, 15.457], [1.144, 4.819, 17.224], [7.664, 4.602, 17.198], [4.334, 8.412, 21.003], [4.333, 0.437, 20.818], [6.08, 0.406, 22.771], [7.512, 10.217, 16.663], [2.578, 5.657, 22.769], [9.583, 9.53, 21.312], [7.828, 1.693, 22.408], [2.617, 4.415, 19.216], [7.829, 6.942, 22.405], [0.931, 0.486, 18.522], [2.514, 9.656, 19.18], [5.816, 1.589, 18.415], [4.33, 1.695, 22.402], [4.329, 3.16, 21.012], [4.308, 0.221, 18.716], [6.114, 4.402, 19.206], [9.58, 8.095, 22.84], [5.884, 6.888, 18.582], [7.673, 0.387, 18.617], [6.078, 8.097, 22.827], [4.371, 5.652, 18.699], [4.33, 6.947, 22.396], [0.1, 7.438, 18.05], [6.078, 2.847, 22.836], [2.829, 1.62, 18.508], [0.826, 3.158, 21.012], [9.577, 5.653, 22.775], [7.836, 8.407, 21.014], [8.28, 1.314, 15.504], [9.575, 4.277, 21.305], [9.577, 2.845, 22.832], [9.608, 4.819, 19.052], [9.235, 3.109, 15.289], [7.587, 5.949, 18.68], [2.576, 4.278, 21.305], [9.549, 10.23, 19.074], [2.583, 8.096, 22.826], [0.558, 9.296, 14.752], [9.583, 0.404, 22.784], [9.65, 3.867, 17.143], [5.688, 7.37, 15.459], [2.577, 2.846, 22.832], [2.583, 9.529, 21.301], [7.836, 0.431, 20.827], [4.331, 5.682, 20.819], [0.461, 5.434, 13.683], [0.828, 1.693, 22.404], [2.584, 0.405, 22.769], [0.526, 2.316, 17.62], [4.018, 9.741, 16.929], [6.098, 9.715, 19.207], [6.201, 3.217, 17.336], [6.08, 4.278, 21.306], [7.826, 3.153, 21.012], [0.827, 6.944, 22.404], [8.289, 2.091, 17.596], [2.536, 9.786, 14.555], [7.827, 5.681, 20.823], [1.103, 5.937, 18.829], [4.362, 4.17, 17.203], [6.49, 2.369, 15.593], [0.825, 0.435, 20.823], [2.839, 6.9, 18.362], [6.086, 9.53, 21.301], [7.254, 8.378, 15.734], [1.059, 7.418, 15.795], [2.237, 8.463, 17.373], [0.444, 2.372, 14.518], [1.056, 9.96, 16.883], [9.78, 5.65, 15.983], [10.12, 0.578, 14.864], [8.914, 4.416, 13.579], [2.083, 2.709, 12.312], [7.434, 8.93, 13.816], [4.488, 6.985, 14.046], [2.877, 6.022, 14.638], [1.663, 3.653, 15.281], [3.724, 0.153, 15.433], [8.259, 7.262, 17.256], [1.347, 5.492, 15.038], [5.97, 2.031, 13.741], [3.252, 1.724, 15.886], [5.099, 0.302, 14.523], [4.367, 7.113, 11.095]]}, "run_times": ["melt and quench of 2 cells with the learned potential PET-MAD, 64 runs (163 atoms): 3,228 to 6,364 s each on 4 vCPUs (AMD EPYC, Intel Xeon).", "r²SCAN relaxation, 128 runs (163 atoms): 107 to 753 s each on 16 vCPUs (AMD EPYC, Intel Xeon).", "HSE06 single point, 4 runs (163 atoms): 547 to 902 s each on 16 vCPUs (AMD EPYC, Intel Xeon)."]}